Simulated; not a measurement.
{"formula": "Er3CuSnS7", "space_group": "P6_3", "property": "infrared spectrum", "method": {"name": "r²SCAN, from the harmonic vibrations at Γ and the Born charges", "program": "our DFT code", "known_error": "In our tests of r²SCAN on 200 measured infrared and Raman lines of 41 crystals, half of the frequencies were within 1.6% and nine in ten within 7%, soft ones worst, but no intensity was compared with a measurement; none of those tests used our PAW files with 4f in the core."}, "notes": ["By symmetry, the optical modes are 12E2, seen in Raman spectra alone; 11A + 11E1, seen in both Raman and infrared spectra; and 12B, seen in neither.", "Only a few kinds of bond are examined in naming a mode's motion, so it may also stretch others.", "The lines are at their harmonic, transverse frequencies. Stability away from Γ wasn't calculated. Intensities are areas, averaged over directions and for a mole of the formula as it's written. A relative one has the largest as 100, and is null where symmetry forbids the line. Brackets give the direction of the field that is absorbed. Only the main shares of the kinetic energy are given.", "The values leave out spin–orbit coupling.", "The remaining notes are on the crystal's structure and ground state.", "Er is calculated as trivalent, with its 4f electrons held in the core, so their moment and levels are left out. Its PAW file is pslibrary's, regenerated with an added f projector that was set by agreement with VASP.", "r²SCAN puts Cu's and Ag's filled d levels too high, so such a compound's gap is typically 0.6 to 1.1 eV too narrow, and can close.", "The ground state's values with spin–orbit coupling are our DFT code's without it, plus the changes that VASP finds in r²SCAN, since our DFT code can't add it with our PAW files that hold 4f electrons in the core."], "caution": "Some of these results are doubtful; see the notes after them.", "values": {"infrared_active_lines": 22, "strongest_line_cm-1": 204, "its_intensity_km_per_mol": 1127, "total_intensity_km_per_mol": 4481, "highest_polar_longitudinal_frequency_cm-1": 401, "lines": [{"frequency_cm-1": 32, "symmetry": "A (∥ c)", "relative_intensity": 0, "raman_active": true, "kinetic_energy": "Er 88%"}, {"frequency_cm-1": 56, "symmetry": "B", "relative_intensity": null, "raman_active": false, "kinetic_energy": "Cu 95%"}, {"frequency_cm-1": 59, "symmetry": "E2", "relative_intensity": null, "raman_active": true, "kinetic_energy": "Er 83%"}, {"frequency_cm-1": 70, "symmetry": "E1 (⊥ c)", "relative_intensity": 1, "raman_active": true, "kinetic_energy": "Er 81%"}, {"frequency_cm-1": 70, "symmetry": "B", "relative_intensity": null, "raman_active": false, "kinetic_energy": "Er 93%"}, {"frequency_cm-1": 72, "symmetry": "A (∥ c)", "relative_intensity": 2, "raman_active": true, "kinetic_energy": "Cu 89%"}, {"frequency_cm-1": 78, "symmetry": "E2", "relative_intensity": null, "raman_active": true, "kinetic_energy": "Er 50%, Sn 38%"}, {"frequency_cm-1": 83, "symmetry": "B", "relative_intensity": null, "raman_active": false, "kinetic_energy": "Er 59%, Sn 27%"}, {"frequency_cm-1": 86, "symmetry": "E1 (⊥ c)", "relative_intensity": 3, "raman_active": true, "kinetic_energy": "Sn 48%, Er 38%"}, {"frequency_cm-1": 90, "symmetry": "E2", "relative_intensity": null, "raman_active": true, "kinetic_energy": "Er 88%"}, {"frequency_cm-1": 96, "symmetry": "E2", "relative_intensity": null, "raman_active": true, "kinetic_energy": "Er 42%, Sn 35%, S 17%"}, {"frequency_cm-1": 98, "symmetry": "E1 (⊥ c)", "relative_intensity": 3, "raman_active": true, "kinetic_energy": "Er 64%, Cu 17%"}, {"frequency_cm-1": 110, "symmetry": "E2", "relative_intensity": null, "raman_active": true, "kinetic_energy": "Cu 55%, S 30%"}, {"frequency_cm-1": 116, "symmetry": "E1 (⊥ c)", "relative_intensity": 21, "raman_active": true, "kinetic_energy": "Cu 39%, Er 37%, S 24%"}, {"frequency_cm-1": 118, "symmetry": "A (∥ c)", "relative_intensity": 4, "raman_active": true, "kinetic_energy": "Sn 49%, S 27%, Er 25%"}, {"frequency_cm-1": 118, "symmetry": "B", "relative_intensity": null, "raman_active": false, "kinetic_energy": "Er 92%"}, {"frequency_cm-1": 139, "symmetry": "A (∥ c)", "relative_intensity": 5, "raman_active": true, "kinetic_energy": "Er 93%"}, {"frequency_cm-1": 148, "symmetry": "B", "relative_intensity": null, "raman_active": false, "kinetic_energy": "Sn 40%, Er 38%, S 21%"}, {"frequency_cm-1": 169, "symmetry": "B", "relative_intensity": null, "raman_active": false, "kinetic_energy": "S 91%"}, {"frequency_cm-1": 179, "symmetry": "A (∥ c)", "relative_intensity": 0, "raman_active": true, "kinetic_energy": "S 93%"}, {"frequency_cm-1": 186, "symmetry": "E2", "relative_intensity": null, "raman_active": true, "kinetic_energy": "S 85%"}, {"frequency_cm-1": 195, "symmetry": "E1 (⊥ c)", "relative_intensity": 51, "raman_active": true, "kinetic_energy": "S 88%"}, {"frequency_cm-1": 198, "symmetry": "A (∥ c)", "relative_intensity": 85, "raman_active": true, "kinetic_energy": "S 76%"}, {"frequency_cm-1": 204, "symmetry": "E1 (⊥ c)", "relative_intensity": 100, "raman_active": true, "kinetic_energy": "S 90%"}, {"frequency_cm-1": 210, "symmetry": "A (∥ c)", "relative_intensity": 0, "raman_active": true, "kinetic_energy": "S 86%"}, {"frequency_cm-1": 211, "symmetry": "E2", "relative_intensity": null, "raman_active": true, "kinetic_energy": "S 94%"}, {"frequency_cm-1": 212, "symmetry": "E1 (⊥ c)", "relative_intensity": 19, "raman_active": true, "kinetic_energy": "S 91%"}, {"frequency_cm-1": 217, "symmetry": "B", "relative_intensity": null, "raman_active": false, "kinetic_energy": "S 92%"}, {"frequency_cm-1": 229, "symmetry": "E2", "relative_intensity": null, "raman_active": true, "kinetic_energy": "S 92%"}, {"frequency_cm-1": 232, "symmetry": "E1 (⊥ c)", "relative_intensity": 39, "raman_active": true, "kinetic_energy": "S 93%"}, {"frequency_cm-1": 238, "symmetry": "E2", "relative_intensity": null, "raman_active": true, "kinetic_energy": "S 95%"}, {"frequency_cm-1": 242, "symmetry": "A (∥ c)", "relative_intensity": 5, "raman_active": true, "kinetic_energy": "S 92%"}, {"frequency_cm-1": 246, "symmetry": "B", "relative_intensity": null, "raman_active": false, "kinetic_energy": "S 97%"}, {"frequency_cm-1": 268, "symmetry": "E2", "relative_intensity": null, "raman_active": true, "kinetic_energy": "S 95%"}, {"frequency_cm-1": 269, "symmetry": "B", "relative_intensity": null, "raman_active": false, "kinetic_energy": "S 97%"}, {"frequency_cm-1": 281, "symmetry": "E1 (⊥ c)", "relative_intensity": 12, "raman_active": true, "kinetic_energy": "S 98%"}, {"frequency_cm-1": 322, "symmetry": "B", "relative_intensity": null, "raman_active": false, "kinetic_energy": "S 99%", "motion": "stretches Cu–S"}, {"frequency_cm-1": 330, "symmetry": "A (∥ c)", "relative_intensity": 6, "raman_active": true, "kinetic_energy": "S 99%", "motion": "stretches Cu–S"}, {"frequency_cm-1": 335, "symmetry": "E2", "relative_intensity": null, "raman_active": true, "kinetic_energy": "S 74%, Cu 24%", "motion": "stretches Cu–S"}, {"frequency_cm-1": 337, "symmetry": "E1 (⊥ c)", "relative_intensity": 3, "raman_active": true, "kinetic_energy": "S 73%, Cu 25%", "motion": "stretches Cu–S"}, {"frequency_cm-1": 350, "symmetry": "A (∥ c)", "relative_intensity": 2, "raman_active": true, "kinetic_energy": "S 100%"}, {"frequency_cm-1": 358, "symmetry": "B", "relative_intensity": null, "raman_active": false, "kinetic_energy": "S 99%"}, {"frequency_cm-1": 366, "symmetry": "E1 (⊥ c)", "relative_intensity": 22, "raman_active": true, "kinetic_energy": "S 85%"}, {"frequency_cm-1": 372, "symmetry": "E2", "relative_intensity": null, "raman_active": true, "kinetic_energy": "S 83%, Sn 16%"}, {"frequency_cm-1": 389, "symmetry": "B", "relative_intensity": null, "raman_active": false, "kinetic_energy": "S 81%, Sn 19%"}, {"frequency_cm-1": 393, "symmetry": "A (∥ c)", "relative_intensity": 13, "raman_active": true, "kinetic_energy": "S 82%, Sn 18%"}]}, "structure": {"cell": {"a": 9.634, "c": 6.234}, "sites": [["Er", "6c", 0.1553, 0.3604, 0], ["Cu", "2a", 0, 0, 0.1217], ["Sn", "2b", "1/3", "2/3", 0.4358], ["S", "2b", "1/3", "2/3", 0.8182], ["S", "6c", 0.0817, 0.5592, 0.2521], ["S", "6c", 0.1191, 0.2628, 0.5859]], "relaxed_in": "r²SCAN", "starting_structure": "a calculated one from the Materials Project"}, "ground_state": {"method": "r²SCAN", "program": "our DFT code", "energy_above_hull_meV_per_atom": 31, "magnetic_order_without_4f_moments": "none"}, "notes_on_the_results": {"notes": ["The second strongest line, at 198 cm⁻¹, is 85% as strong as the strongest, so a small error could make them change places.", "The Born charges, as means over directions and each element's atoms, are 4.00 for Er, 0.26 for Cu, 3.44 for Sn and −2.24 for S. A line's dipole needn't follow from the mean Born charges, since their principal values run from −2.87 to −1.60 for S."]}, "run_times": {"this_property": ["Our DFT code, r²SCAN DFPT Γ-point phonons, permittivity and Born charges with their ground state (24 atoms, 45 k-points, 288-point k-mesh for the field's response in a reduced basis): 19 min on 16 vCPUs (AMD EPYC)."]}}